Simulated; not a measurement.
{"formula": "V3S", "space_group": "I-42m", "property": "shifts of the vibrations at Γ with pressure", "method": {"name": "harmonic modes at Γ, from force constants by perturbation theory in r²SCAN, in cells with 2% less and more volume, with the shape and atoms relaxed", "program": "The DFT code, with our own scripts for the modes and their slopes", "known_error": "In our only test on a metal, Sb, the slope was nearly twice the measured one, while in 14 insulators without moments, half of 62 measured slopes, all under 10 cm⁻¹ per GPa, were met within 0.4."}, "notes": ["A Grüneisen parameter is −d ln ν/d ln V, and a slope is that times the frequency over the bulk modulus, both at zero pressure and 0 K.", "In our tests, two codes' Grüneisen parameters differed by up to 0.15 for lines above 170 cm⁻¹, and mostly by up to 0.4 for those from 90 to 150, and none under 90 was compared. For a line near 90 cm⁻¹ that pressure softens fast, they were −5.9 and −4.4.", "In our tests on 20 non-magnetic metals in r²SCAN, 1.5 times the k-points along each axis changed the highest line's Grüneisen parameter by 3% or less in 18, and by 10 and 14% in the other two.", "The k-points can move a metal's low modes far: in our tests a denser mesh raised one by half in one metal, and made a large imaginary one real in another.", "The remaining notes are on the crystal's structure and ground state.", "A real form can lie above another if it is made at high pressure or temperature. DFT can also misrank two forms, as r²SCAN puts rutile above anatase, and hcp Co above bcc."], "caution": "Some of these results are doubtful; see the notes after them.", "values": {"highest_mode_slope_cm-1_per_GPa": 3.4, "highest_mode_gruneisen_parameter": 1.55, "least_gruneisen_parameter_of_modes_from_50_cm-1": -3.2, "modes": [{"frequency_cm-1": 60, "symmetry": "A2", "allowed_in": "neither Raman nor infrared", "gruneisen_parameter": -3.2, "slope_cm-1_per_GPa": -0.9, "kinetic_energy_and_motion": "V 56%, S 44%"}, {"frequency_cm-1": 131, "symmetry": "B2", "allowed_in": "Raman and infrared", "gruneisen_parameter": 0.6, "slope_cm-1_per_GPa": 0.4, "kinetic_energy_and_motion": "V 72%, S 28%"}, {"frequency_cm-1": 149, "symmetry": "E", "allowed_in": "Raman and infrared", "gruneisen_parameter": 1.1, "slope_cm-1_per_GPa": 0.8, "kinetic_energy_and_motion": "V 79%, S 21%"}, {"frequency_cm-1": 163, "symmetry": "E", "allowed_in": "Raman and infrared", "gruneisen_parameter": 1.3, "slope_cm-1_per_GPa": 1.0, "kinetic_energy_and_motion": "V 75%, S 25%"}, {"frequency_cm-1": 163, "symmetry": "A1", "allowed_in": "Raman", "gruneisen_parameter": 1.9, "slope_cm-1_per_GPa": 1.4, "kinetic_energy_and_motion": "V 100%"}, {"frequency_cm-1": 181, "symmetry": "B1", "allowed_in": "Raman", "gruneisen_parameter": 1.2, "slope_cm-1_per_GPa": 1.0, "kinetic_energy_and_motion": "V 72%, S 28%"}, {"frequency_cm-1": 195, "symmetry": "A2", "allowed_in": "neither Raman nor infrared", "gruneisen_parameter": 1.31, "slope_cm-1_per_GPa": 1.2, "kinetic_energy_and_motion": "V 66%, S 34%"}, {"frequency_cm-1": 197, "symmetry": "E", "allowed_in": "Raman and infrared", "gruneisen_parameter": 1.73, "slope_cm-1_per_GPa": 1.6, "kinetic_energy_and_motion": "V 79%, S 21%"}, {"frequency_cm-1": 199, "symmetry": "B2", "allowed_in": "Raman and infrared", "gruneisen_parameter": 1.52, "slope_cm-1_per_GPa": 1.4, "kinetic_energy_and_motion": "V 89%"}, {"frequency_cm-1": 208, "symmetry": "B2", "allowed_in": "Raman and infrared", "gruneisen_parameter": 1.97, "slope_cm-1_per_GPa": 1.9, "kinetic_energy_and_motion": "V 98%"}, {"frequency_cm-1": 213, "symmetry": "A1", "allowed_in": "Raman", "gruneisen_parameter": 1.3, "slope_cm-1_per_GPa": 1.3, "kinetic_energy_and_motion": "V 94%"}, {"frequency_cm-1": 216, "symmetry": "E", "allowed_in": "Raman and infrared", "gruneisen_parameter": 1.38, "slope_cm-1_per_GPa": 1.4, "kinetic_energy_and_motion": "V 93%"}, {"frequency_cm-1": 225, "symmetry": "A2", "allowed_in": "neither Raman nor infrared", "gruneisen_parameter": 2.46, "slope_cm-1_per_GPa": 2.6, "kinetic_energy_and_motion": "V 98%"}, {"frequency_cm-1": 239, "symmetry": "E", "allowed_in": "Raman and infrared", "gruneisen_parameter": 1.54, "slope_cm-1_per_GPa": 1.7, "kinetic_energy_and_motion": "V 97%"}, {"frequency_cm-1": 250, "symmetry": "A1", "allowed_in": "Raman", "gruneisen_parameter": 1.65, "slope_cm-1_per_GPa": 1.9, "kinetic_energy_and_motion": "V 90%"}, {"frequency_cm-1": 251, "symmetry": "E", "allowed_in": "Raman and infrared", "gruneisen_parameter": 1.85, "slope_cm-1_per_GPa": 2.2, "kinetic_energy_and_motion": "V 96%"}, {"frequency_cm-1": 257, "symmetry": "B2", "allowed_in": "Raman and infrared", "gruneisen_parameter": 1.88, "slope_cm-1_per_GPa": 2.3, "kinetic_energy_and_motion": "V 99%"}, {"frequency_cm-1": 262, "symmetry": "B1", "allowed_in": "Raman", "gruneisen_parameter": 1.16, "slope_cm-1_per_GPa": 1.4, "kinetic_energy_and_motion": "V 100%"}, {"frequency_cm-1": 273, "symmetry": "E", "allowed_in": "Raman and infrared", "gruneisen_parameter": 1.73, "slope_cm-1_per_GPa": 2.2, "kinetic_energy_and_motion": "V 94%"}, {"frequency_cm-1": 276, "symmetry": "B2", "allowed_in": "Raman and infrared", "gruneisen_parameter": 1.92, "slope_cm-1_per_GPa": 2.5, "kinetic_energy_and_motion": "V 100%"}, {"frequency_cm-1": 280, "symmetry": "A2", "allowed_in": "neither Raman nor infrared", "gruneisen_parameter": 1.57, "slope_cm-1_per_GPa": 2.1, "kinetic_energy_and_motion": "V 99%"}, {"frequency_cm-1": 282, "symmetry": "E", "allowed_in": "Raman and infrared", "gruneisen_parameter": 2.14, "slope_cm-1_per_GPa": 2.9, "kinetic_energy_and_motion": "V 93%"}, {"frequency_cm-1": 295, "symmetry": "B1", "allowed_in": "Raman", "gruneisen_parameter": 1.96, "slope_cm-1_per_GPa": 2.7, "kinetic_energy_and_motion": "V 97%"}, {"frequency_cm-1": 301, "symmetry": "A1", "allowed_in": "Raman", "gruneisen_parameter": 1.96, "slope_cm-1_per_GPa": 2.8, "kinetic_energy_and_motion": "V 100%"}, {"frequency_cm-1": 310, "symmetry": "A1", "allowed_in": "Raman", "gruneisen_parameter": 1.84, "slope_cm-1_per_GPa": 2.7, "kinetic_energy_and_motion": "V 97%"}, {"frequency_cm-1": 337, "symmetry": "B2", "allowed_in": "Raman and infrared", "gruneisen_parameter": 1.72, "slope_cm-1_per_GPa": 2.7, "kinetic_energy_and_motion": "S 65%, V 35%; stretches V–S"}, {"frequency_cm-1": 354, "symmetry": "E", "allowed_in": "Raman and infrared", "gruneisen_parameter": 1.65, "slope_cm-1_per_GPa": 2.8, "kinetic_energy_and_motion": "V 57%, S 43%; stretches V–S"}, {"frequency_cm-1": 358, "symmetry": "A2", "allowed_in": "neither Raman nor infrared", "gruneisen_parameter": 1.69, "slope_cm-1_per_GPa": 2.9, "kinetic_energy_and_motion": "S 52%, V 48%; stretches V–S"}, {"frequency_cm-1": 407, "symmetry": "A1", "allowed_in": "Raman", "gruneisen_parameter": 1.81, "slope_cm-1_per_GPa": 3.5, "kinetic_energy_and_motion": "S 81%, V 19%; stretches V–S"}, {"frequency_cm-1": 415, "symmetry": "E", "allowed_in": "Raman and infrared", "gruneisen_parameter": 1.69, "slope_cm-1_per_GPa": 3.3, "kinetic_energy_and_motion": "S 74%, V 26%; stretches V–S"}, {"frequency_cm-1": 416, "symmetry": "B1", "allowed_in": "Raman", "gruneisen_parameter": 1.78, "slope_cm-1_per_GPa": 3.5, "kinetic_energy_and_motion": "S 68%, V 32%; stretches V–S"}, {"frequency_cm-1": 424, "symmetry": "B2", "allowed_in": "Raman and infrared", "gruneisen_parameter": 1.52, "slope_cm-1_per_GPa": 3.0, "kinetic_energy_and_motion": "S 75%, V 25%; stretches V–S"}, {"frequency_cm-1": 445, "symmetry": "E", "allowed_in": "Raman and infrared", "gruneisen_parameter": 1.59, "slope_cm-1_per_GPa": 3.3, "kinetic_energy_and_motion": "S 72%, V 28%; stretches V–S"}, {"frequency_cm-1": 458, "symmetry": "A2", "allowed_in": "neither Raman nor infrared", "gruneisen_parameter": 1.55, "slope_cm-1_per_GPa": 3.4, "kinetic_energy_and_motion": "S 66%, V 34%; stretches V–S"}], "bulk_modulus_GPa": 212, "percent_change_of_axes_for_1_percent_of_volume": {"a": 0.37, "c": 0.26}}, "structure": {"cell": {"a": 9.399, "c": 4.523}, "sites": [["V", "8f", 0.3578, 0, 0], ["V", "8i", 0.0914, 0.0914, 0.2381], ["V", "8i", 0.2001, 0.2001, 0.7403], ["S", "8g", 0.2882, 0, 0.5]], "relaxed_in": "r²SCAN", "starting_structure": "a measured one from the Crystallography Open Database"}, "ground_state": {"method": "r²SCAN", "program": "dft", "energy_above_hull_meV_per_atom": 43, "magnetic_order": "none"}, "notes_on_the_results": {"notes": ["If it's really a metal, free electrons largely hide the infrared lines.", "A separate calculation of its harmonic spectrum, by frozen waves, found no imaginary mode at its own wavevectors.", "The remaining notes are on the crystal's structure and ground state.", "Another structure of this formula, one from the Materials Project in space group P4_2/nbc, lies 12 meV per atom below the crystal."]}, "run_times": {"this_property": ["r²SCAN relaxation in a fixed cell, 7 runs (16 atoms, 648 k-points): from 27 s (2 steps) to 43 s (4 steps) on 16 vCPUs (AMD EPYC), summing to 3.9 min.", "r²SCAN DFPT Γ-point phonons with their ground state, 3 runs (16 atoms, 648 k-points): 66 to 72 min each on 16 vCPUs (AMD EPYC), summing to 3.5 h.", "Together these used 57 vCPU-hours."]}}